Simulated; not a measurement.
{"what": "The passage of one Ru atom through monolayer 1H-WSe₂ with no defect, at 6% biaxial tension.", "series": ["Metals through monolayer 1H-WSe₂ with no defect, at 6% biaxial tension (the metal changes)", "Ru through monolayer 1H-WSe₂ with no defect, under biaxial tension (the strain changes)"], "method": "Plane-wave PAW DFT in our DFT code, with a smooth cutoff about 450 eV, Gaussian smearing of 0.01 eV, a dipole correction and a search for lower electronic states at each minimum and top. Structures, and every value that names no other method, are from r²SCAN+rVV10 on Γ alone, at its own lattice constant. The values of HSE06+rVV10, rev-vdW-DF2, RPBE are single points at those structures, and not their own minima or saddles. HSE06's rVV10 has our DFT code's own fitted damping. RPBE has no dispersion. Each value under energies includes the change that r²SCAN+rVV10 gave on a Γ-centred 3×3 k-mesh. The periodic cell is neutral, with one guest, and the sheet free-standing, with no substrate, metal film or field. Energies are static, with no zero-point or thermal terms, and with collinear spin and no spin–orbit coupling.", "search": "The learned potential PET-MAD-S 1.6 proposed the structures: it dropped the atom on up to ten spots of each face (or of one, where they're alike) and put it at 16 random places in the sheet, all within 2.6 Å of the cell's middle, and relaxed 10 ways through, of which 1 had its minima relaxed in DFT. The minima and tops given here were then relaxed in r²SCAN+rVV10, with every atom free and the cell fixed, the tops by a climbing elastic band. The atom was also dropped on any of the usual sites that those lacked in r²SCAN+rVV10 itself. The path is the lowest over all those hops, which may be joined through copies by symmetry. Hops that looked far lower than the highest weren't climbed. No search was made for a path on which one of the sheet's atoms goes on in the guest's place, so a lower route may exist. Bands were split at their relaxed dips, which then count as stops.", "lab_check": "The barriers are unchecked, as we found no measured one for a metal's passage through a known opening. Against related measurements, mostly on supported sheets or bulk crystals, r²SCAN+rVV10 missed two of our marks. Taking a top under the free atom's energy plus 0.3 eV as passable, it gave 4 of 5 reported outcomes (3 of them inferred with DFT's help), but not the only one that was blocked, Au at bilayer silica. For K on graphene it gave a binding 46% (0.46 eV) stronger, and a height just over 7% lower, than those on graphite, against marks of 25% and 7%. It met our marks on 6 bond lengths in graphene's holes (1.2% off on average; 4 are EXAFS fits of N-doped carbon powders) and on adatoms' sites and magnetism (5 of 6 right, but not Co's site).", "known_errors": "The search can miss a lower path or minimum. A second one, with other random starts and twice the effort, moved 5 of 58 random cases' barriers by over 0.1 eV: one down by 0.4 eV (53%), and four up by 8 to 14%. Another learned potential led DFT to a barrier over 0.1 eV lower in 2 of 27 (by 4 to 5%), and to such a deeper minimum in 1 of 28 (by 7% of its binding). Cells about twice as large moved 10 barriers by 0.05 eV on average (1.5% of their mean, but 45% of the smallest), and their binding energies by up to 7%, though the cases that depend most on the k-mesh weren't among them. In 4 cases VASP, on the same structures, differed by up to 0.02 eV in the barrier (at most 8%) and up to 0.13 eV in the binding energy (29% of that one).", "definitions": "A minimum counts if the guest has pulled none of the sheet's atoms from its place, or else only where no other was found. A landing is the lowest such one that an atom dropped from that side relaxed into, which can lie within the sheet, or at which the proposed paths stopped at over 2.2 Å from the middle on that side, if the way from there has the same top. A barrier is the path's top over that landing, so it leaves out the energy to get away again afterwards. The binding energy is the free atom's and the empty sheet's, less that of the deepest minimum that counts, which needn't lie on the path. A height is over the sheet's middle plane, as that lies about the atom. The solid metal is hcp Ru. Where the atom slides on from such a landing, over humps of under 0.1 eV, to a minimum that still lies over 0.2 Å on its side, that is the landing instead.", "doubts": ["Some of these results are doubtful; see the notes after them."], "empty_sheet": {"cell": "W27Se54", "unstrained_lattice_constant_A": 3.299, "faces_are_alike": true, "widest_straight_channel_radius_to_the_nuclei_A": 2.02, "cell_moment_muB": {"r²SCAN+rVV10": 0.0, "HSE06+rVV10": 0.0, "rev-vdW-DF2": 0.0, "RPBE": 0.0}, "highest_filled_and_lowest_empty_level_from_the_upper_vacuum_eV": {"r²SCAN+rVV10": [-5.33, -4.56], "HSE06+rVV10": [-5.57, -4.47]}}, "free_atom_moment_muB": {"r²SCAN+rVV10": 4.0, "HSE06+rVV10": 4.0, "rev-vdW-DF2": 4.0, "RPBE": 4.0}, "outcome": "From above the atom can stop at a height of 2.6 Å, but a way that never rises more than 0.1 eV above that leads on to a minimum that is 1.24 eV lower, in r²SCAN+rVV10 on the coarser k-mesh, if the spin changes freely. So that minimum is taken as the landing. In r²SCAN+rVV10 the cell's moment is 0 μB at the upper landing and 2 at the top, so the barrier assumes that the spin changes freely on the way.", "energies": {"barrier_from_above_eV": {"HSE06+rVV10": 0.16, "rev-vdW-DF2": 0.49, "RPBE": 0.52}, "binding_energy_eV": {"r²SCAN+rVV10": 3.79, "HSE06+rVV10": 3.42, "rev-vdW-DF2": 4.25, "RPBE": 2.98}, "top_over_the_free_atom_eV": {"r²SCAN+rVV10": -3.4, "HSE06+rVV10": -3.26, "rev-vdW-DF2": -3.76, "RPBE": -2.46}, "deepest_minimum_over_the_solid_metal_eV": {"r²SCAN+rVV10": 2.88}}, "landing_from_above": {"height_A": 1.21, "nearest_neighbours_A": {"W": [2.19, 2.88, 2.88], "Se": [2.4, 2.4, 2.8]}, "guest_hirshfeld_moment_muB": 0.23, "guest_bader_charge_e": -0.03, "sheet_bonds_opened": ["Se–W from 2.58 to 3.47 Å", "Se–W from 2.58 to 3.47 Å"], "largest_move_of_a_sheet_atom_A": 0.69, "cell_moment_muB": {"r²SCAN+rVV10": 0.0, "HSE06+rVV10": 0.0, "rev-vdW-DF2": 0.0, "RPBE": 0.0}, "highest_filled_and_lowest_empty_level_from_the_upper_vacuum_eV": {"r²SCAN+rVV10": [-5.25, -4.85], "HSE06+rVV10": [-5.51, -4.75]}}, "top_of_the_path": {"nearest_neighbours_A": {"W": [2.47, 2.48, 2.48], "Se": [2.57, 2.57, 2.58, 2.59, 2.59, 2.67]}, "guest_hirshfeld_moment_muB": 0.79, "guest_bader_charge_e": 0.04, "largest_move_of_a_sheet_atom_A": 0.48, "cell_moment_muB": {"r²SCAN+rVV10": 2.0, "HSE06+rVV10": 2.0, "rev-vdW-DF2": 2.0, "RPBE": 2.0}, "highest_filled_and_lowest_empty_level_from_the_upper_vacuum_eV": {"r²SCAN+rVV10": [-4.77, -4.53], "HSE06+rVV10": [-4.99, -4.45]}, "energy_of_bending_the_sheet_alone_eV": 2.91}, "path": {"about": "From above to below, in r²SCAN+rVV10, without the finer mesh. Energies count from the landing from above, and the images' include the smearing's entropy.", "steps": [{"minimum_eV": 0.0, "height_A": 1.21, "nearest_neighbours_A": {"W": [2.19, 2.88, 2.88], "Se": [2.4, 2.4, 2.8]}}, {"hop": "climbed", "top_eV": 0.49, "images_height_A": [1.21, 0.42, 0.25, 0.06, -0.0], "images_eV": [0.0, 0.35, 0.35, 0.49, 0.49], "images_cell_moment_muB": [0.0, 0.0, 2.0, 2.0, 2.0]}, {"minimum_eV": 0.49, "height_A": -0.0, "nearest_neighbours_A": {"W": [2.48, 2.48, 2.48], "Se": [2.59, 2.59, 2.59, 2.59, 2.59, 2.59]}}, {"hop": "climbed", "top_eV": 0.49, "images_height_A": [-0.0, -0.06, -0.4, -0.49, -1.21], "images_eV": [0.49, 0.49, 0.27, 0.29, 0.0], "images_cell_moment_muB": [2.0, 2.0, 2.0, 0.0, 0.0]}, {"minimum_eV": 0.0, "height_A": -1.21, "nearest_neighbours_A": {"W": [2.19, 2.88, 2.88], "Se": [2.4, 2.4, 2.8]}}]}, "structures": {"about": "Cartesian positions in Å, from r²SCAN+rVV10, of the guest and of 24 of the sheet's atoms about its way.", "cell": [[15.737, 9.086, 0.0], [-15.737, 9.086, 0.0], [0.0, 0.0, 17.0]], "empty": ["W 3.50 2.02 0.00", "W 0.00 2.02 0.00", "Se 1.75 1.01 1.60", "Se 1.75 1.01 -1.60", "Se 0.00 4.04 1.60", "Se 0.00 4.04 -1.60", "W -3.50 -4.04 0.00", "Se -1.75 -5.05 1.60", "Se -1.75 -5.05 -1.60", "W 0.00 -4.04 0.00", "W -1.75 -1.01 0.00", "Se 0.00 -2.02 1.60", "Se 0.00 -2.02 -1.60", "W 1.75 -1.01 0.00", "Se 3.50 -2.02 1.60", "Se 3.50 -2.02 -1.60", "W -5.25 -1.01 0.00", "Se -3.50 -2.02 1.60", "Se -3.50 -2.02 -1.60", "Se -5.25 1.01 1.60", "Se -5.25 1.01 -1.60", "W -3.50 2.02 0.00", "Se -1.75 1.01 1.60", "Se -1.75 1.01 -1.60"], "landing_from_above": ["Ru 0.00 0.71 1.34", "W 3.63 2.03 0.05", "W 0.00 2.27 -0.20", "Se 2.33 0.79 1.91", "Se 1.85 0.99 -1.45", "Se 0.00 4.13 1.50", "Se 0.00 4.30 -1.81", "W -3.53 -4.06 0.01", "Se -1.77 -5.07 1.62", "Se -1.73 -5.01 -1.58", "W 0.00 -4.03 0.07", "W -1.95 -1.08 0.21", "Se 0.00 -2.06 1.75", "Se 0.00 -1.93 -1.38", "W 1.95 -1.08 0.21", "Se 3.68 -2.16 1.69", "Se 3.52 -2.04 -1.57", "W -5.30 -1.05 0.01", "Se -3.68 -2.16 1.69", "Se -3.52 -2.04 -1.57", "Se -5.41 0.99 1.60", "Se -5.29 0.99 -1.60", "W -3.63 2.03 0.05", "Se -2.33 0.80 1.91", "Se -1.85 0.99 -1.45"], "top_of_the_path": ["Ru -0.02 -0.01 0.07", "W 3.55 2.05 -0.01", "W 0.03 2.46 -0.03", "Se 1.79 1.03 1.58", "Se 1.80 1.04 -1.56", "Se 0.01 4.26 1.67", "Se 0.01 4.28 -1.71", "W -3.59 -4.08 0.02", "Se -1.78 -5.06 1.61", "Se -1.78 -5.04 -1.59", "W 0.00 -4.10 0.01", "W -2.16 -1.25 0.07", "Se -0.06 -2.08 1.60", "Se 0.02 -2.04 -1.53", "W 2.15 -1.20 -0.03", "Se 3.70 -2.12 1.67", "Se 3.71 -2.13 -1.71", "W -5.32 -1.07 0.02", "Se -3.75 -2.16 1.73", "Se -3.70 -2.13 -1.66", "Se -5.28 0.99 1.61", "Se -5.26 0.98 -1.59", "W -3.55 2.05 0.01", "Se -1.83 0.99 1.60", "Se -1.76 1.04 -1.53"]}, "notes_on_the_results": {"doubts": ["The finer k-mesh moved r²SCAN+rVV10's barrier from 0.49 to 0.39 eV, so it probably depends on the cell's size too."]}, "run_times": ["relaxation with r²SCAN+rVV10 in our DFT code (3 atoms): 8 s on 8 vCPUs (AMD EPYC).", "starting structures, relaxed by the learned potential PET-MAD-S 1.6 (81 atoms): 40 s on 4 vCPUs (AMD EPYC).", "r²SCAN+rVV10 relaxations in our DFT code, with searches for lower electronic states, 8 runs (81 to 82 atoms): 154 to 1,353 s each on 16 vCPUs (AMD EPYC, Intel Xeon).", "a search for resting places and paths, by the learned potential PET-MAD-S 1.6 (82 atoms): 1,921 s on 8 vCPUs (AMD EPYC).", "r²SCAN+rVV10 climbing elastic band in our DFT code, with a search for lower electronic states at its top, 4 runs (82 atoms): 2,200 to 2,835 s each on 16 vCPUs (AMD EPYC).", "single points in our DFT code, with searches for lower electronic states, by r²SCAN+rVV10, rev-vdW-DF2, RPBE, 4 runs (1 to 82 atoms): 30 to 1,306 s each on 16 vCPUs (AMD EPYC, Intel Xeon).", "HSE06+rVV10 single point in our DFT code, started from r²SCAN+rVV10's, with searches for lower electronic states, 3 runs (1 to 82 atoms): 26 to 60 s each on one H200.", "HSE06+rVV10 single point in our DFT code, started from r²SCAN+rVV10's, with searches for lower electronic states (82 atoms): 55 s on one H100.", "single points in our DFT code, with searches for lower electronic states, by r²SCAN+rVV10 (81 atoms): 579 s on 16 vCPUs (AMD EPYC).", "r²SCAN+rVV10 relaxation of the solid metal in our DFT code (2 atoms): 10 s on 8 vCPUs (AMD EPYC)."]}